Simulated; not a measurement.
{"material": "amorphous Hf₅₆Al₄₄ oxide", "family": "amorphous high-κ oxides", "design": {"base": "Hf", "second": "Al", "second_percent": 44, "third": null, "third_percent": 0, "fourth": null, "fourth_percent": 0, "nitrogen": 0}, "nominal_atomic_percent": {"Al": 15.83, "Hf": 20.14, "O": 64.03}, "method": "One cell of this glass, which learned potentials quenched from the melt and DFT then relaxed. One cell's values scatter about the glass's. Springs kept the hot anions from pairing. So fast a quench leaves more disorder than a real glass has, and the composition may really crystallise or unmix. VASP then calculated the cells in r²SCAN+rVV10 at one k-point, without spin. A cell counts as relaxed if no force is over 0.15 eV/Å. A learned potential proposes how the ions follow a strain or a field, and directions in which it slides are pinned. That can leave one cell's modulus a fifth too high. The moduli are Voigt's averages, an upper bound. Neighbours are counted within 1.32 times the cation's usual distance to its three nearest anions, and their means are over the cations. The mean bond length averages each kind of bond's median. The formation energy is from the elements' crystals and molecules, whose runs had their own cutoff and k-meshes, with no correction. The electrons' responses are plain r²SCAN's. The spectrum is of independent electrons on a finer mesh, with the empty bands raised by HSE06's shift. Tauc's line is fitted where α is 30,000 to 200,000 per cm, and no gap is given where it ends well below the cells' lowest transitions. The index is at 633 nm, from ε∞ in a finite field, with that spectrum's dispersion.", "check_against_measurements": {"summary": "Against measurements on dense films and bulk glasses of oxides and oxynitrides, this method's mean error, and its root-mean-square error in a change, were: density 1% low and 5% (45 cases); Young's modulus 18% low and 21% (29 cases); index 1% high and 3% (34 cases); dielectric constant κ 3% low and 37% (76 cases); Tauc gap 13% low and 23% (31 cases, and 1 with no value). Over amorphous materials of all sorts, they were 1% high and 2% for 50 bond lengths, and 1% high and 13% for 53 coordination numbers. No formation energy or thermal conductivity was compared.", "properties": {"density": {"bar": "met", "least_change_taken_as_resolved": "12%"}, "Young's modulus": {"bar": "missed, with an error in a change of 21% (23% among films), against a bar of 11% and 64% for predicting no change", "least_change_taken_as_resolved": "26%"}, "refractive index": {"bar": "missed, with an error in a change of 4.1% among films, against a bar of 3.5% and 19% for predicting no change", "least_change_taken_as_resolved": "7%"}, "dielectric constant κ": {"bar": "missed, with an error in a change of 37% (45% among films), against a bar of 15% and 90% for predicting no change", "least_change_taken_as_resolved": "57%"}, "Tauc gap": {"bar": "missed, with an error in a change of 23%, against a bar of 9% and 39% for predicting no change", "least_change_taken_as_resolved": "26%"}, "mean bond length": {"bar": "missed, with an error in a change of 2.7% among films, against a bar of 2% and 22% for predicting no change", "least_change_taken_as_resolved": "4%"}, "mean coordination number": {"bar": "missed, with an error in a change of 13% (15% among films), against a bar of 10% and 69% for predicting no change", "least_change_taken_as_resolved": "17%"}}}, "atoms_in_the_cell": {"Al": 16, "Hf": 20, "O": 64}, "density_g_per_cm3": 7.568, "youngs_modulus_gpa": 193.256, "mean_coordination": 5.917, "mean_bond_length_angstrom": 2.021, "formation_energy_ev_per_atom": -3.544, "static_dielectric_constant": 16.687, "refractive_index": 1.98, "tauc_gap_ev": 5.548, "bulk_modulus_gpa": 159.793, "shear_modulus_gpa": 74.419, "electronic_dielectric_constant": 3.824, "hse06_gap_between_levels_at_gamma_ev": 5.413, "failures": [], "structure_from_the_learned_potential": {"cubic_cell_side_angstrom": 10.346, "positions_angstrom": {"Al": [[1.509, 9.074, 1.657], [5.65, 1.325, 5.339], [5.857, 3.789, 4.278], [0.698, 6.815, 3.232], [9.202, 7.241, 7.791], [7.806, 6.338, 3.794], [7.474, 1.126, 1.229], [9.05, 9.044, 10.22], [6.522, 3.335, 10.126], [8.271, 3.868, 2.321], [1.899, 7.349, 7.42], [4.39, 1.028, 0.875], [1.375, 10.196, 8.806], [10.164, 5.675, 5.695], [1.993, 2.765, 9.532], [8.832, 0.715, 8.152]], "Hf": [[4.064, 6.357, 2.508], [7.368, 6.371, 0.354], [5.299, 9.106, 2.816], [4.58, 5.34, 9.184], [3.969, 9.375, 6.49], [5.155, 6.479, 5.885], [4.24, 2.995, 7.111], [2.837, 1.171, 3.922], [2.692, 4.206, 4.447], [0.473, 9.344, 5.565], [0.7, 2.069, 1.906], [0.713, 2.529, 6.583], [3.804, 8.167, 10.296], [1.223, 6.063, 10.25], [9.582, 3.691, 9.723], [7.442, 9.362, 5.693], [6.307, 9.149, 8.962], [8.949, 1.885, 4.393], [7.517, 4.036, 7.253], [8.875, 9.315, 2.692]], "O": [[4.638, 1.034, 6.798], [1.799, 9.178, 7.382], [9.842, 3.417, 2.881], [9.581, 6.102, 4.052], [7.339, 1.017, 5.3], [0.217, 1.965, 10.328], [6.709, 5.421, 4.851], [0.981, 7.185, 1.507], [5.64, 7.239, 9.534], [1.833, 1.487, 8.216], [7.761, 0.003, 10.148], [8.842, 5.736, 6.904], [2.871, 6.748, 8.828], [4.218, 0.475, 2.56], [1.016, 4.432, 5.554], [1.652, 0.37, 2.421], [5.643, 7.352, 1.677], [4.755, 7.478, 4.093], [9.136, 10.053, 4.568], [5.983, 8.229, 6.719], [0.491, 3.749, 8.192], [9.053, 1.079, 2.325], [4.323, 9.28, 8.482], [0.623, 1.564, 4.534], [8.123, 7.825, 9.094], [8.253, 7.978, 1.214], [5.831, 5.516, 7.547], [2.203, 5.954, 3.516], [8.044, 2.976, 0.79], [0.472, 8.534, 3.577], [7.277, 3.041, 3.492], [7.683, 5.509, 2.234], [3.373, 6.097, 0.607], [7.719, 4.679, 9.228], [7.351, 10.221, 7.614], [9.979, 0.78, 6.734], [6.975, 10.18, 2.424], [0.437, 7.008, 8.551], [3.448, 7.408, 6.439], [7.526, 8.067, 3.978], [4.577, 4.677, 3.375], [8.397, 2.432, 8.409], [2.617, 2.494, 5.8], [2.282, 2.912, 2.963], [1.286, 4.109, 0.295], [4.641, 2.323, 4.293], [0.831, 7.157, 5.963], [2.094, 9.282, 10.199], [5.686, 3.233, 8.576], [5.337, 9.914, 4.846], [3.261, 8.396, 1.997], [3.21, 3.892, 8.646], [6.098, 3.136, 6.031], [3.976, 4.732, 5.94], [5.746, 4.837, 0.398], [5.107, 9.717, 0.411], [2.989, 1.851, 0.323], [9.025, 3.27, 5.904], [5.912, 1.897, 0.686], [9.089, 8.467, 6.522], [2.495, 9.906, 5.111], [9.529, 5.597, 0.184], [10.18, 9.462, 1.153], [9.97, 9.897, 8.937]]}}, "structure_relaxed_by_dft": {"cubic_cell_side_angstrom": 10.331, "positions_angstrom": {"Al": [[1.514, 9.066, 1.652], [5.646, 1.325, 5.337], [5.862, 3.773, 4.287], [0.706, 6.802, 3.226], [9.196, 7.24, 7.785], [7.803, 6.327, 3.795], [7.464, 1.133, 1.227], [9.037, 9.03, 10.196], [6.505, 3.341, 10.116], [8.27, 3.869, 2.315], [1.898, 7.328, 7.41], [4.36, 1.038, 0.877], [1.369, 10.177, 8.793], [10.147, 5.649, 5.689], [1.952, 2.764, 9.5], [8.806, 0.719, 8.149]], "Hf": [[4.061, 6.345, 2.499], [7.346, 6.372, 0.355], [5.286, 9.105, 2.808], [4.572, 5.329, 9.167], [3.968, 9.347, 6.472], [5.148, 6.459, 5.87], [4.211, 2.966, 7.118], [2.823, 1.166, 3.929], [2.709, 4.2, 4.455], [0.476, 9.322, 5.558], [0.751, 2.099, 1.85], [0.708, 2.526, 6.572], [3.804, 8.152, 10.277], [1.229, 6.025, 10.24], [9.545, 3.682, 9.706], [7.437, 9.358, 5.674], [6.295, 9.147, 8.951], [8.952, 1.884, 4.376], [7.494, 4.06, 7.23], [8.875, 9.312, 2.683]], "O": [[4.63, 1.012, 6.788], [1.799, 9.155, 7.375], [9.844, 3.401, 2.853], [9.576, 6.085, 4.043], [7.331, 1.018, 5.268], [0.204, 1.938, 10.264], [6.733, 5.395, 4.874], [0.983, 7.165, 1.501], [5.629, 7.233, 9.515], [1.843, 1.478, 8.187], [7.755, 0.021, 10.119], [8.838, 5.731, 6.908], [2.88, 6.729, 8.809], [4.205, 0.484, 2.555], [1.026, 4.42, 5.557], [1.631, 0.376, 2.427], [5.617, 7.355, 1.651], [4.769, 7.465, 4.084], [9.136, 10.045, 4.56], [5.964, 8.212, 6.683], [0.517, 3.747, 8.208], [9.047, 1.076, 2.306], [4.315, 9.258, 8.466], [0.633, 1.562, 4.551], [8.102, 7.816, 9.074], [8.224, 7.984, 1.202], [5.845, 5.528, 7.538], [2.212, 5.945, 3.515], [8.021, 2.971, 0.793], [0.472, 8.516, 3.569], [7.275, 3.04, 3.483], [7.668, 5.505, 2.236], [3.36, 6.071, 0.599], [7.694, 4.678, 9.224], [7.331, 10.209, 7.59], [9.941, 0.794, 6.724], [6.963, 10.168, 2.413], [0.444, 6.996, 8.55], [3.438, 7.377, 6.423], [7.529, 8.055, 3.962], [4.593, 4.694, 3.415], [8.365, 2.442, 8.391], [2.613, 2.484, 5.785], [2.297, 2.913, 2.972], [1.257, 4.064, 0.355], [4.631, 2.327, 4.296], [0.825, 7.139, 5.956], [2.097, 9.276, 10.182], [5.654, 3.255, 8.573], [5.33, 9.908, 4.831], [3.256, 8.381, 1.999], [3.185, 3.878, 8.654], [6.087, 3.115, 6.036], [3.982, 4.706, 5.969], [5.729, 4.839, 0.414], [5.092, 9.718, 0.405], [2.928, 1.848, 0.348], [9.015, 3.283, 5.888], [5.888, 1.901, 0.683], [9.074, 8.458, 6.514], [2.487, 9.868, 5.094], [9.515, 5.588, 0.186], [10.174, 9.44, 1.136], [9.95, 9.866, 8.903]]}}, "run_times": ["melt and quench on the learned potential PET-MAD-S 1.6, 6 runs (100 to 103 atoms): 4,019 to 4,903 s each on 4 vCPUs (Intel Xeon).", "r²SCAN+rVV10 relaxation in VASP, 6 runs (100 to 103 atoms): 232 to 485 s each on 16 vCPUs (AMD EPYC, Intel Xeon).", "r²SCAN response to a field in VASP, 4 runs (100 to 103 atoms): 766 to 1,653 s each on 16 vCPUs (AMD EPYC, Intel Xeon).", "r²SCAN+rVV10 force constants in VASP, 4 runs (100 to 103 atoms): 515 to 827 s each on 16 vCPUs (AMD EPYC, Intel Xeon).", "r²SCAN+rVV10 elastic constants in VASP, 6 runs (100 to 103 atoms): 650 to 1,843 s each on 16 vCPUs (AMD EPYC, Intel Xeon).", "HSE06 levels in VASP, 4 runs (100 to 103 atoms): 132 to 432 s each on 16 vCPUs (AMD EPYC, Intel Xeon).", "r²SCAN optical spectrum in VASP, 4 runs (100 to 103 atoms): 606 to 809 s each on 16 vCPUs (AMD EPYC)."]}